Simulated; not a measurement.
{"formula": "PuRuSi", "space_group": "Pnma", "property": "relaxed structure and formation energy", "method": {"name": "r²SCAN", "program": "dft", "known_error": "On compounds of Pa to Cm in our tests, with or without rVV10, it missed over 50 measured formation enthalpies by 0.07 to 0.08 eV per atom and 147 volumes by 2.2% on average."}, "notes": ["A learned potential took the relaxation's first steps, and DFT finished it. No distortion of lower symmetry was looked for, except any that an order of spins or orbitals brings, so the crystal may be unstable against one.", "The values with spin–orbit coupling rest on a further run, with no atom moved and the spins started along c. All the others leave it out. With Pa to Cm we haven't tested the coupling's effect on the formation energy against measurement, and it can differ much between functionals and between programs.", "The hull is built from a list of measured and predicted phases of these elements, in the same method. Most of those were relaxed by a learned potential and then loosely by DFT, which in a few left the potential's cell as it was.", "In our tests the cohesive energies of 22 transition metals missed by 0.4 eV per atom on average, and a compound carries its elements' errors in proportion.", "In our tests the cohesive energies of Th to Cm missed by up to 1 eV per atom.", "The density takes Pu's mass number as 244.", "The states at the Fermi level are averaged over about 0.1 eV.", "A partly filled 5f shell has several states in r²SCAN, and a calculation can end in one that is up to 0.1 eV per atom above the lowest, with another gap and another ranking of the magnetic orders. In our tests, r²SCAN's volumes for metals with moments on plutonium ran from 6% too small to 10% too large.", "The moments on plutonium are the spins alone, without the orbital moment, which opposes the spin and is usually as large or larger. The real moments on plutonium, and their order, may be quite different, and in many such metals they vanish. With five 5f electrons plutonium's real moment is about 1 μB at most, and with six it is zero, so a larger spin here doesn't mean a larger real moment.", "Plutonium has no stable isotope, so this crystal is radioactive.", "DFT can miss strong correlation in the 5f bands of plutonium, so the real states at the Fermi level may be quite different.", "r²SCAN can give a metal moments that are too large, or that the real one lacks, and can choose the wrong order."], "caution": "Some of these results are doubtful; see the notes after them.", "values": {"formation_energy_eV_per_atom": -0.717, "energy_above_hull_meV_per_atom": 0, "cohesive_energy_eV_per_atom": 5.45, "band_gap_eV": 0.0, "states_at_fermi_level_per_eV_per_atom": 0.64, "unenhanced_sommerfeld_coefficient_mJ_per_K2_per_mol_of_atoms": 1.5, "density_g_per_cm3": 11.62, "volume_Å3_per_atom": 17.77, "magnetic_order": "antiferromagnetic", "kind_of_order_is_decided_in_this_method": true, "net_moment_μB_per_formula_unit": 0.0, "formation_energy_with_spin_orbit_eV_per_atom": -0.743, "band_gap_with_spin_orbit_eV": 0.0, "states_at_fermi_level_with_spin_orbit_per_eV_per_atom": 0.64, "dimensions_of_bonding": 3, "is_polar": false, "nearest_neighbours_Å": {"Ru–Si": 2.44, "Pu–Ru": 2.9}, "neighbours": {"Pu": "4 Ru (1 at 2.90, 2 at 2.93 and 1 at 2.98 Å), 6 Si at 3.03 to 3.22 Å and 2 Pu at 3.18 Å", "Ru": "4 Si (1 at 2.44, 1 at 2.47 and 2 at 2.52 Å), 4 Pu (1 at 2.90, 2 at 2.93 and 1 at 2.98 Å) and 2 Ru at 3.12 Å", "Si": "4 Ru (1 at 2.44, 1 at 2.47 and 2 at 2.52 Å) and 6 Pu at 3.03 to 3.22 Å"}, "shortest_distances_of_other_pairs_Å": {"Si–Si": 3.86}, "lowest_mixture_of_other_formulas": [{"formula": "PuRu2Si2", "space_group": "I4/mmm", "share_of_atoms": 0.725, "formation_energy_eV_per_atom": -0.832, "structure_is_from": "the Materials Project"}, {"formula": "Pu3Si", "space_group": "Pm-3m", "share_of_atoms": 0.174, "formation_energy_eV_per_atom": -0.485, "structure_is_by_analogy": true}, {"formula": "Pu4Ru3", "space_group": "C2/m", "share_of_atoms": 0.101, "formation_energy_eV_per_atom": -0.273, "structure_is_by_analogy": true}], "energy_above_that_mixture_meV_per_atom": -2}, "structure": {"cell": {"a": 7.298, "b": 4.356, "c": 6.709}, "sites": [["Pu", "4c", 0.0174, 0.25, 0.1713], ["Ru", "4c", 0.3605, 0.25, 0.9309], ["Si", "4c", 0.1933, 0.25, 0.6107]], "relaxed_in": "r²SCAN", "before_relaxation": {"source": "a calculated one from the Open Quantum Materials Database", "space_group": "Pnma", "cell": {"a": 7.353, "b": 4.334, "c": 6.659}, "sites": [["Pu", "4c", 0.0141, 0.25, 0.1655], ["Ru", "4c", 0.3617, 0.25, 0.927], ["Si", "4c", 0.1932, 0.25, 0.6096]]}}, "notes_on_the_results": {"notes": ["The formation energy is relative to distorted δ-Pu (not its usual form, antiferromagnetic in r²SCAN, unlike the real metal), hcp Ru and diamond Si.", "Learned potentials relaxed some other structures of this formula and put them higher, and DFT didn't calculate them, so one may still be lower. The nearest is in space group P4/nmm, and is estimated to lie about 25 meV per atom higher.", "The relaxed crystal is itself among the listed phases, one built by analogy with a form of URuSi."]}, "run_times": {"relaxation_and_ground_state": ["The learned potential PET-OMat, first guess at the structure, which DFT may not use (12 atoms): 10 s on 4 vCPUs (AMD EPYC).", "r²SCAN single point (12 atoms, 54 k-points, spin-polarised): 85 s on 4 vCPUs (Intel Xeon).", "r²SCAN single point, 22 runs (spin-polarised): from 43 s (12 atoms, 224 k-points, light settings) to 5.3 min (12 atoms, 400 k-points) on 16 vCPUs, summing to 42 min.", "r²SCAN single point, 2 runs (24 atoms, spin-polarised): 6.4 min (120 k-points, light settings) and 10 min (240 k-points) on 32 vCPUs.", "r²SCAN relaxation, 4 runs (spin-polarised): from 3.4 min (12 atoms, 200 k-points, 7 steps) to 17 min (24 atoms, 90 k-points, 12 steps) on 16 vCPUs (Intel Xeon), summing to 41 min.", "r²SCAN single point with band energies (24 atoms, 240 k-points, bands at 184 k-points, spin-polarised): 6.6 min on 32 vCPUs (Intel Xeon).", "r²SCAN single point with density of states (24 atoms, 48 k-points, 384-point k-mesh for the density of states, spin-polarised): 59 s on 16 vCPUs (AMD EPYC).", "r²SCAN+SOC single point with density of states (24 atoms, 48 k-points, 384-point k-mesh for the density of states): 18 min on 16 vCPUs (AMD EPYC).", "Together these used 40 vCPU-hours."]}}